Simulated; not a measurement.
{"formula": "KAs4O6I", "space_group": "P6/mmm", "property": "Seebeck coefficient against doping and temperature", "of": {"carriers": "electrons"}, "method": {"name": "Boltzmann equation at a constant relaxation time, on HSE06's bands with spin–orbit coupling, as our own script fitted them to its levels and r²SCAN's", "program": "The DFT code and BoltzTraP2 26.3.1", "known_error": "In our only tests with gaps over 1 eV in r²SCAN, on three oxides and TiCoSb, whose gaps reach 2.2 eV, it fell short of all 14 measured coefficients, typically by a third. Our checks add no k-points between the lines that a note describes, so a value can occasionally be off by several times what they show, above all where many bands cross near an edge, as in a supercell."}, "notes": ["Each mass is that of one parabolic band with as many electrons and the same conductivity or Seebeck coefficient.", "The values without an axis are for grains of all orientations side by side.", "While one sign of carrier conducts, the coefficient depends on how the relaxation time changes with energy, and not on its length. The second set of values has scattering in proportion to the density of states, which in doped crystals missed measurements by more, nearly always falling short, and sometimes had the wrong sign.", "Doping only moves the Fermi level in the static crystal's bands, which is crude at 10²¹ per cm³. Phonon drag and polarons are left out, and whether the crystal can be so doped or so heated isn't calculated.", "The remaining notes are on the crystal's structure and ground state.", "The gap in r²SCAN+rVV10 is typically 20 to 30% too narrow, by our tests."], "caution": "Some of these results are doubtful; see the notes after them.", "structure": {"cell": {"a": 5.276, "c": 9.009}, "sites": [["K", "1a", 0, 0, 0], ["As", "4h", "1/3", "2/3", 0.2837], ["O", "6i", 0.5, 0, 0.1755], ["I", "1b", 0, 0, 0.5]], "relaxed_in": "r²SCAN+rVV10", "starting_structure": "a measured one from the Crystallography Open Database"}, "values": {"net_doping_per_cm3": [1e+18, 1e+19, 1e+20, 1e+21], "seebeck_coefficient_microvolt_per_K": {"300 K": [-481, -290, -143, -44], "600 K": [-611, -414, -230, -88], "900 K": [-678, -480, -288, -124]}, "seebeck_coefficient_with_scattering_by_density_of_states_microvolt_per_K": {"300 K": [-397, -206, -71, -24], "600 K": [-514, -318, -148, -47], "900 K": [-587, -390, -205, -68]}, "seebeck_coefficient_by_axis_microvolt_per_K": {"a": {"300 K": [-483, -292, -146, -48], "600 K": [-617, -420, -236, -93], "900 K": [-685, -487, -295, -129]}, "c": {"300 K": [-474, -283, -131, -18], "600 K": [-584, -387, -201, -48], "900 K": [-638, -440, -247, -83]}}, "conductivity_over_relaxation_time_1e18_per_ohm_m_s": {"300 K": [0.04, 0.4, 4.0, 37], "600 K": [0.039, 0.39, 3.9, 36], "900 K": [0.038, 0.38, 3.8, 35]}, "conductivity_over_relaxation_time_by_axis_1e18_per_ohm_m_s": {"a": {"300 K": [0.048, 0.48, 4.8, 49], "600 K": [0.048, 0.49, 4.9, 49], "900 K": [0.048, 0.48, 4.8, 47]}, "c": {"300 K": [0.024, 0.24, 2.3, 13], "600 K": [0.021, 0.21, 2.0, 12], "900 K": [0.017, 0.17, 1.7, 11]}}, "fermi_level_above_the_conduction_band_bottom_eV": {"300 K": [-0.07, -0.01, 0.08, 0.29], "600 K": [-0.21, -0.09, 0.04, 0.27], "900 K": [-0.38, -0.2, -0.01, 0.25]}, "conductivity_mass_in_electron_masses": {"300 K": [0.7, 0.71, 0.71, 0.76], "600 K": [0.72, 0.72, 0.72, 0.77], "900 K": [0.74, 0.74, 0.74, 0.8]}, "seebeck_mass_in_electron_masses": {"300 K": [0.91, 0.94, 1.2, 1.5], "600 K": [1.2, 1.3, 1.3, 1.5], "900 K": [1.4, 1.4, 1.4, 1.6]}, "highest_power_factor_over_relaxation_time_1e10_W_per_m_K2_s": {"300 K": 9.5, "600 K": 29, "900 K": 54}, "doping_at_that_power_factor_per_cm3": {"300 K": 3e+20, "600 K": 5e+20, "900 K": 1e+21}, "seebeck_coefficient_at_that_power_factor_microvolt_per_K": {"300 K": -96, "600 K": -119, "900 K": -124}, "with_a_coefficient_of_at_least_100_microvolt_per_K": {"highest_power_factor_over_relaxation_time_1e10_W_per_m_K2_s": {"300 K": 9.5}, "doping_at_that_power_factor_per_cm3": {"300 K": 2e+20}, "seebeck_coefficient_at_that_power_factor_microvolt_per_K": {"300 K": -101}}, "gap_of_these_bands_eV": 3.54}, "ground_state": {"method": "r²SCAN+rVV10", "program": "dft", "energy_above_hull_meV_per_atom": 0, "magnetic_order": "none"}, "notes_on_the_results": {"notes": ["The bands are r²SCAN's, corrected by a fit to HSE06's own levels at 38 k-points. Near the edges the fit misses a point that is left out of it by about 5 meV, on average.", "The bands have a gap of 3.54 eV, against a gap of 3.00 eV in r²SCAN with spin–orbit coupling.", "Within 0.3 eV of their bottom, the conduction bands have minima at Γ (one valley) and at Γ (one valley, shared by 2 bands, 0.07 eV higher).", "The sums count the calculated bands' states within 1.2 eV of the band edges, with BoltzTraP2's limit on the Fermi function's argument (fd._FD_XMAX) set to 60. For the second set, our script finds the mean squared velocity at each energy in bins of 0.005 meV, on up to eight randomly shifted k-meshes.", "BoltzTraP2 interpolated the bands from 234 k-points that symmetry leaves distinct, and misses further points near the edges by about 1 meV. The crystal's lattice planes lie up to 9.0 Å apart, so each k-point near a band edge was put on a line of 16 across the zone, at right angles to those planes. As a check, the sums were repeated with lines of half as many, and with a Fourier series that is smoother from one line to the next, each time with other random shifts. That changes the given tables of Seebeck coefficients and conductivities by 1% or less, with a coefficient's size taken as at least 86 μV/K and at most 500.", "The highest power factor is sought among the dopings of 10¹⁷ to 10²¹ per cm³ that give the coefficient the carriers' own sign, and leave the Fermi level within 0.5 eV of the gap. At 900 K it is still rising at one of those limits. At 300 K its coefficient is under 100 μV/K in size, so the carriers' own conduction of heat would leave a poor thermoelectric."]}, "run_times": {"this_property": ["r²SCAN single point, 2 runs (12 atoms): 7 s (75 k-points) and 7 s (196 k-points) on 4 vCPUs (AMD EPYC).", "r²SCAN single point with band energies, 3 runs (12 atoms, 75 k-points): from 7 s (bands at 9 k-points) to 13 s (bands at 49 k-points) on 4 vCPUs (AMD EPYC), summing to 28 s.", "r²SCAN+SOC single point with band energies, 5 runs (12 atoms, 75 k-points): from 6 s (bands at 8 k-points) to 31 s (bands at 98 k-points) on 16 vCPUs, summing to 75 s.", "Gaussian-process model of a hybrid's correction to the bands, 3 runs: 1 s each on 4 vCPUs, summing to 3 s.", "HSE06+SOC single point with band energies, 3 runs (12 atoms, 32 k-points, light settings): from 2.0 min (bands at 9 k-points) to 3.3 min (bands at 12 k-points) on 16 vCPUs (Intel Xeon), summing to 7.5 min.", "r²SCAN+SOC single point with band energies, 2 runs (12 atoms, 75 k-points): 17 s (bands at 64 k-points) and 20 s (bands at 63 k-points) on 16 vCPUs (Intel Xeon).", "BoltzTraP2, band interpolation and Boltzmann transport, 3 runs (12 atoms, 7 bands): from 17 s (234 irreducible k-points) to 20 s (166 irreducible k-points) on 4 vCPUs (AMD EPYC), summing to 54 s.", "BoltzTraP2, band interpolation and search for valleys (12 atoms, 7 bands, 113 irreducible k-points): 3 s on 4 vCPUs (AMD EPYC).", "Together these used 2.6 vCPU-hours."]}}